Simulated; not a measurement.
{"formula": "Sr2CuPdO5", "space_group": "Cmc2_1", "property": "magnetic ground state among collinear orders", "method": {"name": "r²SCAN", "program": "dft", "known_error": "On oxides and halides that come out as metals without a U in our tests, it told rightly whether a magnet has a net moment or is an antiferromagnet in 25 of 44, and gave moments to 32 of 38 that have no magnetic order. Its competing phases and elements may have used any of our builds. Put on one zero, their energies agreed within 0.13 meV per atom in nine of ten, but about one magnetic run in fifty ended in another state."}, "notes": ["The moments are spins alone, and a site's is that within a sphere whose radius is about 0.4 of its atom's shortest bond.", "A label such as O5 counts that element's sites, in the structure's order.", "r²SCAN binds monovalent Cu in oxides too weakly against divalent Cu and the metal, by about 0.1 eV for each Cu atom in our test against measurement. So it makes Cu₂O unstable against CuO and Cu, though the real one is stable.", "Without a U, r²SCAN can turn an insulating oxide or halide with moments into a metal.", "r²SCAN can give a metal moments that are too large, or that the real one lacks, and can choose the wrong order."], "caution": "Some of these results are doubtful; see the notes after them.", "values": {"magnetic_order": "antiferromagnetic", "kind_of_order_is_decided_in_this_method": true, "net_moment_μB_per_formula_unit": 0.0, "site_moments_μB": {"Cu": [0.5, -0.5], "O5": [0.16, -0.16]}, "list_of_orders": [{"order": "the ground state's order (spins opposed in all of the Cu–Cu pairs at 3.33 Å, all at 4.92 Å and half at 7.53 Å)", "energy_meV_per_magnetic_atom": -29}, {"order": "spins opposed in all of the Cu–Cu pairs at 3.33 Å, none at 4.92 Å and half at 7.53 Å", "energy_meV_per_magnetic_atom": -23}, {"order": "spins opposed in half of the Cu–Cu pairs at 3.33 Å, none at 4.92 Å and 1/4 at 7.53 Å", "energy_meV_per_magnetic_atom": -10.6}, {"order": "spins opposed in half of the Cu–Cu pairs at 3.33 Å, none at 4.92 Å and 3/4 at 7.53 Å", "energy_meV_per_magnetic_atom": -10.6}, {"order": "parallel spins", "energy_meV_per_magnetic_atom": 0}]}, "structure": {"cell": {"a": 3.34, "b": 14.664, "c": 9.581}, "sites": [["Sr", "4a", 0, 0.1194, 0], ["Sr", "4a", 0, 0.1215, 0.3972], ["Cu", "4a", 0, 0.4592, 0.2259], ["Pd", "4a", 0, 0.2148, 0.6922], ["O", "4a", 0, 0.0718, 0.672], ["O", "4a", 0, 0.2869, 0.0619], ["O", "4a", 0, 0.2896, 0.3235], ["O", "4a", 0, 0.3515, 0.6966], ["O", "4a", 0, 0.4948, 0.4139]], "relaxed_in": "r²SCAN", "starting_structure": "a calculated one from the Alexandria database"}, "ground_state": {"method": "r²SCAN", "program": "dft", "energy_above_hull_meV_per_atom": 100}, "notes_on_the_results": {"notes": ["By their coarse meshes of k-points, the list's energies can be several meV off.", "Spins are opposed in all of the Cu–Cu pairs at 3.34 Å. The spins form alternating (112) layers, 2.7 Å apart.", "This is the lowest state found from 13 collinear starts. The list's distances and energies, per Cu, are from rougher runs with fewer k-points, on the structure relaxed from parallel spins. With the two compared states relaxed and with the full k-points, this state lies 38 meV per Cu below parallel spins. The list leaves out further states, from +0.1 up."]}}